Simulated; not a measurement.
{"formula": "SrAlGe", "space_group": "P-6m2", "property": "orbital make-up of the electronic states", "method": {"name": "r²SCAN, with Löwdin's projections of the states", "program": "our DFT code", "known_error": "In our tests on 61 crystals, our DFT code and VASP agreed within 0.05 eV on a centre and 1 point on a share nine times in ten, but another choice of orbitals often changes a share by 10 to 60% of itself, and typically moves a centre by 0.1 eV, or by 0.3 for an early metal's d and 0.7 for a metal's p."}, "notes": ["Our DFT code projects the states on free atoms' orbitals, made orthogonal by Löwdin's method, and our own script averages over energy, so counts and shares are approximate.", "A shell's centre is the mean energy of the middle 80% of its filled states, over all its element's atoms, and its marks are the means around their 10% and 90% points. Its count includes its share of the bonds, so a formally empty shell has one too.", "Energies are from the Fermi level, and states are counted down to −17 eV. A shell may have gaps between its marks, so its centre is a mean and needn't be a level. Weight in a distant band can pull a mark far out, and the centre too.", "Densities of states are of both spins, and are converged to about 5%, except beside narrow peaks and in dips. Those at the Fermi level are averaged over about 0.1 eV, so beside a steep edge they take in its tail.", "The rest of the states lies in shells that aren't named, such as most elements' outer s, or in no orbital, as between the atoms. Most metals' empty p shells aren't projected on, so their neighbours' counts and shares take in part of that weight.", "The empty d shell of Sr is projected on for the shares, and not for the counts.", "The d shell of Sr is wide enough to take in part of the neighbours' states, so its weight at the Fermi level can be too high."], "structure": {"cell": {"a": 4.298, "c": 4.772}, "sites": [["Sr", "1a", 0, 0, 0], ["Al", "1d", "1/3", "2/3", 0.5], ["Ge", "1f", "2/3", "1/3", 0.5]], "relaxed_in": "r²SCAN", "starting_structure": "a calculated one from the Materials Project"}, "values": {"filled_shells": {"Al 3p": {"electrons_per_atom": 2.5, "centre_eV": -3.27, "lower_mark_eV": -9.3, "upper_mark_eV": -0.5}, "Ge 4s": {"electrons_per_atom": 1.3, "centre_eV": -9.43, "lower_mark_eV": -10.4, "upper_mark_eV": -5.7}, "Ge 4p": {"electrons_per_atom": 3.5, "centre_eV": -3.05, "lower_mark_eV": -5.9, "upper_mark_eV": -1.5}}, "states_at_the_fermi_level_per_eV_per_atom": 0.39, "mean_states_per_eV_per_atom_in_ranges_from_the_fermi_level": {"−1.5 to 0 eV": 0.24, "−0.3 to 0 eV": 0.37, "0 to 0.3 eV": 0.41, "0 to 1.5 eV": 0.41}, "shares_at_the_fermi_level_percent": {"Sr 4d": 50, "Al 3p": 23, "Ge 4p": 14, "Ge 4s": 3, "the rest": 9}, "states_at_the_fermi_level_per_eV_per_atom_of_its_element": {"Sr 4d": 0.59, "Al 3p": 0.28, "Ge 4s": 0.032, "Ge 4p": 0.17}}, "ground_state": {"method": "r²SCAN", "program": "our DFT code", "energy_above_hull_meV_per_atom": 0, "magnetic_order": "none"}, "notes_on_the_results": {"notes": ["Within 1.5 eV of the Fermi level the density of states, per eV and atom and averaged over about 0.1 eV, is highest (0.53) at the upper end of that range. Within 1.5 eV of the Fermi level it is lowest (0.080) at −1.25 eV."]}, "run_times": {"this_property": ["Our DFT code, r²SCAN single point with density of states, 2 runs (3 atoms, 800 k-points, 4,536-point k-mesh for the density of states): 27 to 33 s each on 4 vCPUs (Intel Xeon).", "Of these, the runs added for the analysis of the shells used 1.8 vCPU-minutes.", "Of these, the runs added for the analysis of the Fermi level used 2.2 vCPU-minutes."]}}